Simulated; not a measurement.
{"formula": "Sr3CdBr8", "space_group": "C222", "property": "relaxed structure and formation energy", "method": {"name": "r²SCAN+rVV10", "program": "dft"}, "notes": ["A learned potential took the relaxation's first steps, and DFT finished it. No distortion of lower symmetry was looked for, except any that an order of spins or orbitals brings, so the crystal may be unstable against one.", "The hull is built from a list of measured and predicted phases of these elements, in the same method. Most of those were relaxed by a learned potential and then loosely by DFT, which in a few left the potential's cell as it was.", "A label such as Sr1 counts that element's sites, in the structure's order.", "The formation energy is relative to fcc Sr (ferromagnetic in r²SCAN+rVV10, unlike the real metal; the moments lower that metal by about 8 meV per Sr atom), hcp Cd and solid Br₂.", "Our list of phases has no other structure of this formula, so none was compared.", "The gap of a halide in r²SCAN+rVV10 is typically 25 to 35% too narrow, by our tests."], "structure": {"cell": {"a": 8.42, "b": 12.485, "c": 8.56}, "sites": [["Sr", "2a", 0, 0, 0], ["Sr", "4k", 0.25, 0.25, 0.7455], ["Cd", "2d", 0, 0, 0.5], ["Br", "4g", 0, 0.2426, 0], ["Br", "4h", 0, 0.2222, 0.5], ["Br", "8l", 0.238, 0.0061, 0.7321]], "relaxed_in": "r²SCAN+rVV10", "before_relaxation": {"source": "a calculated one from the Alexandria database", "space_group": "C222", "cell": {"a": 8.56, "b": 13.234, "c": 8.651}, "sites": [["Sr", "2a", 0, 0, 0], ["Sr", "4k", 0.25, 0.25, 0.7449], ["Cd", "2d", 0, 0, 0.5], ["Br", "4g", 0, 0.2319, 0], ["Br", "4h", 0, 0.214, 0.5], ["Br", "8l", 0.2353, 0.0166, 0.733]]}}, "values": {"formation_energy_eV_per_atom": -1.999, "energy_above_hull_meV_per_atom": 81, "cohesive_energy_eV_per_atom": 3.58, "band_gap_eV": 4.1, "gap_is_direct": true, "least_direct_gap_eV": 4.1, "density_g_per_cm3": 3.74, "volume_Å3_per_atom": 37.5, "magnetic_order": "none", "dimensions_of_bonding": 3, "is_polar": false, "nearest_neighbours_Å": {"Cd–Br": 2.77, "Sr–Br": 2.99}, "neighbours": {"Sr1": "6 Br (2 at 3.03 and 4 at 3.05 Å) [SrBr₆ octahedron, angles 82 to 98°]", "Sr2": "6 Br (2 at 2.99, 2 at 3.03 and 2 at 3.05 Å) [SrBr₆ octahedron, angles 80 to 96°]", "Cd": "6 Br (2 at 2.77 and 4 at 2.82 Å) [CdBr₆ octahedron]", "Br1": "3 Sr at 3.03 Å", "Br2": "1 Cd at 2.77 Å and 2 Sr at 2.99 Å", "Br3": "1 Cd at 2.82 Å and 2 Sr at 3.05 Å"}, "lowest_mixture_of_other_formulas": [{"formula": "SrBr2", "space_group": "P4/n", "share_of_atoms": 0.75, "formation_energy_eV_per_atom": -2.424, "structure_is_from": "the Materials Project"}, {"formula": "CdBr2", "space_group": "P6_3mc", "share_of_atoms": 0.25, "formation_energy_eV_per_atom": -1.048, "structure_is_from": "the Materials Project"}], "energy_above_that_mixture_meV_per_atom": 81}, "notes_on_the_results": {"notes": ["Through its 6 Br, Sr1 shares edges with 4 Sr and 2 Cd. Through its 6 Br, Sr2 shares edges with 2 Sr and 2 Cd, and corners with 4 Sr (Sr–Br–Sr 167 to 176°). Through its 6 Br, Cd shares edges with 6 Sr.", "No moments survive from a start with parallel spins.", "The band gap is direct, at Γ."], "on_the_method": {"known_error": "On compounds with a large volume per atom in our tests, it missed measured formation enthalpies by 0.06 eV per atom and volumes by 1.7% on average. Its competing phases and elements may have used any of our builds. Put on one zero, their energies agreed within 0.13 meV per atom in nine of ten, but about one magnetic run in fifty ended in another state."}}, "run_times": {"relaxation_and_ground_state": ["The learned potential PET-MAD, first guess at the structure, which DFT may not use (12 atoms): 13 s on 4 vCPUs (AMD EPYC).", "r²SCAN+rVV10 single point (12 atoms, 3×3×3 k-mesh, spin-polarised): 35 s on 4 vCPUs (Intel Xeon).", "r²SCAN+rVV10 relaxation, 2 runs (12 atoms): 11 s (90 k-points, 2 steps) and 22 s (3×3×3 k-mesh, 6 steps) on 16 vCPUs (Intel Xeon).", "r²SCAN+rVV10 single point with band energies (12 atoms, 3×3×3 k-mesh, bands at 32 k-points): 7 s on 16 vCPUs (Intel Xeon).", "r²SCAN+rVV10 single point with band energies (12 atoms, 3×3×3 k-mesh, bands at 4 k-points): 20 s on 4 vCPUs (Intel Xeon).", "Together these used 15 vCPU-minutes."]}}